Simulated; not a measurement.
{"formula": "CaTiO3", "space_group": "Pm-3m", "property": "relaxed structure and ground state", "method": {"name": "LDA", "program": "dft", "in_general": "The crystal is relaxed with density functional theory in a plane-wave PAW code, using LDA, the local density approximation, with spin. DFT starts from a learned potential's guess (PET-MAD or PET-OMat) where that lies near the starting structure, and from the starting structure too where the guess goes far. A few collinear magnetic orders are tried wherever a moment survives, and the relaxation keeps the starting symmetry unless such an order lowers it. All this is at 0 K, for perfectly ordered crystals, without zero-point energy, spin–orbit coupling, a Hubbard U or long-range dispersion forces.", "caveats": ["Its PAW files were made for PBE, and in tests two programs' LDA formation energies typically differed by 0.01 eV per atom, and by 0.02 in oxides."]}, "values": {"volume_Å3_per_atom": 11.01, "density_g_per_cm3": 4.1, "formation_energy_eV_per_atom": -3.462, "band_gap_eV": 1.88, "least_direct_gap_eV": 2.3, "magnetic_order": "none"}, "structure": {"cell": {"a": 3.804}, "sites": [["Ca", "1a", 0, 0, 0], ["Ti", "1b", 0.5, 0.5, 0.5], ["O", "3c", 0, 0.5, 0.5]], "relaxed_in": "LDA", "starting_structure": "a calculated one from the Materials Project", "before_relaxation": {"space_group": "Pm-3m", "cell": {"a": 3.889}, "sites": [["Ca", "1a", 0, 0, 0], ["Ti", "1b", 0.5, 0.5, 0.5], ["O", "3c", 0, 0.5, 0.5]]}}, "notes_on_the_results": {"notes": ["Relaxed CaTiO₃: space group Pm-3m, 5 atoms in the primitive cell, 11.01 Å³ per atom, 4.10 g/cm³", "Neighbours: Ca has 12 O at 2.69 Å [CaO₁₂ cuboctahedron]. Ti has 6 O at 1.90 Å [TiO₆ octahedron]. O has 2 Ti at 1.90 Å (180° apart) and 4 Ca at 2.69 Å. The shortest Ca–Ti distance is 3.29 Å, Ca–Ca 3.80 Å and Ti–Ti 3.80 Å.", "Formation energy: −3.462 eV per atom, from fcc Ca (space group Fm-3m), ω-Ti (space group P6/mmm; LDA puts this form 24 meV per atom lower than hcp Ti) and O₂ molecules.", "Magnetism: no moments survive from a start with parallel spins.", "Band gap (LDA): 1.88 eV, indirect, from R to Γ. The least direct gap is 2.30 eV, at Γ."], "on_the_method": {"caveats": ["At room temperature the crystal is orthorhombic, so a measurement may be of that form and not of this one."]}}, "run_times": {"this_calculation": ["LDA single point, 2 runs (5 atoms): 3 s (256 k-points, spin-polarised) and 4 s (686 k-points) on 4 vCPUs (Intel Xeon).", "LDA relaxation (5 atoms, 256 k-points, 5 steps): 4 s on 4 vCPUs (Intel Xeon).", "LDA single point with band energies, 2 runs (5 atoms, 256 k-points): 3 s (bands at 16 k-points) and 5 s (bands at 72 k-points) on 4 vCPUs (Intel Xeon).", "Together these used 76 vCPU-seconds."]}}